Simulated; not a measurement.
{"formula": "Mg30ZnCoO32", "space_group": "P4/mmm", "property": "effective masses", "method": {"name": "r²SCAN+U without spin–orbit coupling or phonons, as the bare bands' conductivity masses, averaged over each edge's carriers at 300 K", "program": "The DFT code and BoltzTraP2 26.3.1"}, "notes": ["A carrier's mass is the harmonic mean over directions.", "The distance to the next band is the least at one k-point, among the states within 0.1 eV of the edge.", "The masses are averaged over magnetic domains.", "A density-of-states mass is that of one band with both spins which would hold as many carriers.", "The moments are held in their order, which a real crystal may have lost at 300 K. Another order, even of nearly the same energy, can halve or double a heavy mass.", "Values are capped at 50 mₑ. A heavier mass is only rough, and the interpolation's noise can make it far too light.", "The calculated cell is nearly 32 copies of a smaller one. That folds the bands, so the next band can be the same one, brought from another wavevector.", "These masses can depend strongly on the U, and with the same U two codes differed by a quarter in one of our tests. Real carriers in such a crystal may hop as small polarons, which are left out.", "The remaining notes are on the crystal's structure and ground state.", "In our tests on oxides, the gap in r²SCAN with a U missed measured ones by 0.5 eV on average, and was about as often too wide as too narrow.", "r²SCAN+U can choose the wrong magnetic order, or give one to a crystal that really has none."], "caution": "Some of these results are doubtful; see the notes after them.", "structure": {"cell": {"a": 8.417, "c": 8.417}, "sites": [["Mg", "1a", 0, 0, 0], ["Mg", "1c", 0.5, 0.5, 0], ["Mg", "2e", 0, 0.5, 0.5], ["Mg", "2f", 0, 0.5, 0], ["Mg", "4j", 0.25, 0.25, 0], ["Mg", "4k", 0.25, 0.25, 0.5], ["Mg", "8s", 0.25, 0, 0.2501], ["Mg", "8t", 0.25, 0.5, 0.2501], ["Zn", "1b", 0, 0, 0.5], ["Co", "1d", 0.5, 0.5, 0.5], ["O", "2g", 0, 0, 0.2471], ["O", "2h", 0.5, 0.5, 0.247], ["O", "4i", 0, 0.5, 0.2497], ["O", "4l", 0.2501, 0, 0], ["O", "4m", 0.2526, 0, 0.5], ["O", "4n", 0.2499, 0.5, 0], ["O", "4o", 0.2473, 0.5, 0.5], ["O", "8r", 0.25, 0.25, 0.2504]], "relaxed_in": "r²SCAN+U (U = 2.3 eV on Co)", "starting_structure": "a calculated one from the Materials Project"}, "values": {"electron_mass_mₑ": "over 50", "electron_masses_by_direction_mₑ": {"in the ab plane": "over 50", "along c": "over 50"}, "electron_density_of_states_mass_mₑ": 14, "effective_density_of_conduction_states_at_300_K_per_cm3": 1.3e+21, "distance_to_the_next_conduction_band_of_its_spin_eV": 1.09, "distance_to_the_conduction_bottom_of_the_other_spin_eV": 1.05, "hole_mass_mₑ": "over 50", "hole_masses_by_direction_mₑ": {"in the ab plane": "over 50", "along c": "over 50"}, "hole_density_of_states_mass_mₑ": 17, "effective_density_of_valence_states_at_300_K_per_cm3": 1.7e+21, "distance_to_the_next_valence_band_of_its_spin_eV": 0.0, "distance_to_the_valence_top_of_the_other_spin_eV": 0.02}, "ground_state": {"method": "r²SCAN+U", "program": "dft", "energy_above_hull_meV_per_atom": 3, "magnetic_order": "ferromagnetic", "kind_of_order_is_decided_in_this_method": false}, "notes_on_the_results": {"notes": ["Electrons: 1900 mₑ in the ab plane and 1800 along c, with a harmonic mean of 1900. Their density-of-states mass, that of one band with both spins which would hold as many carriers as all their valleys do, is 14.2 mₑ. At the edge's own wavevector, the next band of its spin lies 1.09 eV higher. Among the states within 0.1 eV of the edge, that vertical distance is no smaller. The other spin's edge lies about 1.05 eV higher.", "Holes: 60 mₑ in the ab plane and 120 along c, with a harmonic mean of 73. Their density-of-states mass, that of one band with both spins which would hold as many carriers as all their valleys do, is 16.7 mₑ. At the edge's own wavevector, the next band of its spin lies 0.03 eV lower. Among the states within 0.1 eV of the edge, that vertical distance falls to zero. The other spin's edge lies about 0.02 eV lower.", "The remaining notes are on the crystal's structure and ground state.", "The magnetic order is undecided, since the lowest states are too close to rank with confidence. The spins lie 8.4 Å or more apart and hardly couple, so they would be paramagnetic at all but the lowest temperatures."], "on_the_method": {"known_error": "We have no test on magnets or on bands as narrow as its electrons' and holes', whose masses depend strongly on the functional and the U, and whose real carriers often hop as small polarons."}}, "run_times": {"this_property": ["r²SCAN+U single point with band energies, 6 runs (64 atoms, 96 k-points, spin-polarised): from 61 s (bands at 32 k-points) to 5.8 min (bands at 160 k-points) on 16 vCPUs, summing to 21 min.", "BoltzTraP2, band interpolation and Boltzmann transport (64 atoms, 5 bands, 193 irreducible k-points): 3 s on 4 vCPUs (AMD EPYC).", "Together these used 5.7 vCPU-hours."]}}